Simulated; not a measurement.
{"formula": "CsTi5Se8", "space_group": "C2/m", "property": "magnetic moments under pressure", "method": {"name": "r²SCAN, from cells of slightly less and more volume with the shape and atoms relaxed, at 0 K", "program": "dft", "known_error": "In our tests of r²SCAN on three strongly magnetic metals, the net moment's fall with pressure was within 12% of the measured one in two of them, but three times too small in YFe₂, and in 29 crystals whose d ln m/d ln V was 1 or more, another meta-GGA found no magnetic order in half, and typically differed by a factor of two in the rest."}, "notes": ["The remaining notes are on the crystal's structure and ground state.", "Without a U, r²SCAN can turn an insulating sulfide or selenide with moments into a metal, as r²SCAN did GaV₄S₈ in our tests, though most such metals had no gap in HSE06 either.", "r²SCAN can give a metal moments that are too large, or that the real one lacks, and can choose the wrong order."], "caution": "Some of these results are doubtful; see the notes after them.", "values": {"log_moment_slope_with_log_volume": 1.53, "hydrostatic_bulk_modulus_GPa": 49.3}, "structure": {"cell": {"a": 19.173, "b": 3.677, "c": 9.28, "beta": 104.27}, "sites": [["Cs", "2a", 0, 0, 0], ["Ti", "2d", 0, 0.5, 0.5], ["Ti", "4i", 0.1563, 0, 0.4971], ["Ti", "4i", 0.2086, 0, 0.8503], ["Se", "4i", 0.0736, 0, 0.6692], ["Se", "4i", 0.2592, 0, 0.3379], ["Se", "4i", 0.336, 0, 0.0045], ["Se", "4i", 0.4104, 0, 0.6707]], "relaxed_in": "r²SCAN", "starting_structure": "a calculated one from the Materials Project"}, "ground_state": {"method": "r²SCAN", "program": "dft", "energy_above_hull_meV_per_atom": 0, "magnetic_order": "antiferromagnetic", "kind_of_order_is_decided_in_this_method": false}, "notes_on_the_results": {"notes": ["With 2% less and more volume (steps of 0.02 in ln V), and the shape and atoms relaxed, in the same magnetic order, the pressure changes by +1.04 and −0.94 GPa, which is a bulk modulus of 49.3 GPa. Each 1% of volume changes a by 0.34%, b by 0.29% and c by 0.40%, and the angles too.", "The integral of the spin density's size, which is 0.34 μB per atom, changes by −3.22% when squeezed and by +2.91% when stretched, so d ln m/d ln V is 1.53.", "Its elastic constants didn't settle whether the structure is mechanically stable, and these results are for it with its symmetry kept.", "The remaining notes are on the crystal's structure and ground state.", "The magnetic order is undecided, since the lowest states are too close to rank with confidence."]}, "run_times": {"this_property": ["r²SCAN relaxation in a fixed cell, 7 runs (28 atoms, 180 k-points, spin-polarised): from 1.7 min to 4.5 min (both of those: 3 steps) on 16 vCPUs, summing to 20 min."]}}